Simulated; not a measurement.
{"formula": "CsLa3CCl6", "space_group": "C2/m", "property": "refractive index and optical absorption", "method": {"name": "r²SCAN+rVV10 by independent particles, moved to HSE06's gap, without excitons, local fields, phonons or spin–orbit coupling", "program": "dft", "known_error": "In our tests on 54 crystals with direct gaps over 1.2 eV, it missed the refractive index measured below the gap by 3% on average, while Abbe numbers were about a quarter too high, and absorption near the edge was often only half the measured."}, "notes": ["Local fields, which are strong in a molecule or a molecular ion, would lower the index most along its bonds, and can halve the birefringence. r²SCAN+rVV10 misplaces the f levels of La, so the transitions from or to them are unreliable.", "Coordinates of k are in the reciprocal axes of the conventional cell."], "caution": "Some of these results are doubtful; see the notes after them.", "structure": {"cell": {"a": 8.663, "b": 17.023, "c": 8.808, "beta": 91.96}, "sites": [["Cs", "4g", 0, 0.1588, 0], ["La", "4h", 0, 0.3203, 0.5], ["La", "4i", 0.2236, 0, 0.5808], ["La", "4i", 0.4123, 0, 0.2236], ["C", "4h", 0, 0.4581, 0.5], ["Cl", "4i", 0.0888, 0, 0.277], ["Cl", "4i", 0.2837, 0, 0.9028], ["Cl", "8j", 0.1112, 0.3331, 0.8164], ["Cl", "8j", 0.184, 0.1677, 0.6054]], "relaxed_in": "r²SCAN+rVV10", "starting_structure": "a guess, made by putting other elements into another crystal's structure, and relaxing or resizing it with learned potentials"}, "values": {"refractive_index_at_long_wavelengths": 2.72, "electronic_permittivity": 7.38, "refractive_index_at_589_nm": 1.93, "refractive_index_at_589_nm_by_polarisation": {"at 25° from c": 1.61, "at 23° from a": 1.69, "along b": 2.4}, "birefringence_at_long_wavelengths": 0.936, "birefringence_at_589_nm": 0.783, "abbe_number": null, "onset_of_direct_absorption_at_1_per_μm_eV": 0.86, "onset_above_band_gap_eV": 0.16, "onset_of_direct_absorption_at_10_per_μm_eV": 1.01, "direct_absorption_at_589_nm_per_μm": 2.2, "efficiency_of_an_ideal_solar_cell_0.5_μm_thick_by_direct_absorption_percent": 19.4}, "ground_state": {"method": "r²SCAN+rVV10", "program": "dft", "energy_above_hull_meV_per_atom": 0, "magnetic_order": "none"}, "notes_on_the_results": {"notes": ["Every transition is moved up by 0.35 eV, which makes the least direct gap 0.86 eV, as in HSE06. The band gap in HSE06 is 0.69 eV, and without phonons nothing is absorbed between the two.", "The transition across r²SCAN+rVV10's least direct gap, at the zone-boundary point k = (0.5, 0.5, −0.5), is allowed: its Kane energy 2|p|²/m is 1.13 eV, as a mean over polarisations.", "Some polarisation reaches 1 per μm at 0.86 eV, and at 1.24 eV all of them do, a spread of 0.38 eV. The first polarisation lies at 24° from a and the last along b, 90° apart.", "Up to 8 eV, the mean ε₂, smoothed by 0.1 eV, has peaks of 10 at 1.1 eV, 5.9 at 3.1 eV and 2.8 at 4.4 eV.", "Light of 589 nm lies above the direct gap, so the index there is the real part of a complex one, which we haven't tested and which can change fast with the wavelength. The mean index rises by 0.6047 from 656 to 486 nm, for an Abbe number of 1.6, which doesn't count, since the crystal absorbs at or near those wavelengths.", "Sunlight (AM1.5G) offers 60.9 mA/cm² above the band gap of 0.69 eV, of which a film 500 nm thick on a mirror, with no reflection at its front, absorbs 51.1 by direct transitions. With only the radiative loss of a perfect absorber with that gap, a film's efficiency would be 19.4%.", "The onsets share the error of HSE06's gap. In our tests on 27 semiconductors to which it gave under 1 eV, HSE06 missed the measured gap by 0.2 eV on average.", "The remaining notes are on the crystal's structure and ground state.", "The crystal's relaxation began in space group P-1 with 22 atoms in the primitive cell, and ended within 0.03 Å of the higher symmetry of space group C2/m.", "In r²SCAN+rVV10, a gap as narrow as this crystal's is often half the real one, or less."]}, "run_times": {"this_property": ["HSE06 single point with band energies (22 atoms, 18 k-points, bands at 9 k-points): 44 s on 32 vCPUs (Intel Xeon).", "r²SCAN+rVV10 single point with independent-particle optics, 2 runs (22 atoms, 4×4×4 k-mesh): 2.1 min (1 k-point for the optics, 107 empty bands) and 56 min (186 empty bands, k·p interpolation between the k-points) on 16 vCPUs (Intel Xeon).", "Together these used 16 vCPU-hours."]}}